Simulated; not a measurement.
{"formula": "ScZnSi", "space_group": "P6_3/mmc", "property": "plasma frequency and Fermi velocity", "method": {"name": "r²SCAN", "program": "The DFT code and BoltzTraP2 26.3.1", "known_error": "In our tests on 28 metals, its plasma frequencies missed the measured ones by 13% in the median and were mostly too high, most of all in the magnets Fe and FeSn, at 1.7 and 2.6 times the measured."}, "notes": ["BoltzTraP2 interpolated the bands from 180 irreducible k-points. The sums over the Fermi surface are at 300 K, without spin–orbit coupling. The plasma frequency is Drude's, unscreened. All electrons are taken to have one mean free path λ, which isn't calculated. Correlations that make electrons heavier are left out."], "structure": {"cell": {"a": 4.12, "c": 6.734}, "sites": [["Sc", "2a", 0, 0, 0], ["Zn", "2c", "1/3", "2/3", 0.25], ["Si", "2d", "1/3", "2/3", 0.75]], "relaxed_in": "r²SCAN", "starting_structure": "a calculated one from the Alexandria database"}, "values": {"plasma_frequency_eV": 4.6, "rms_fermi_velocity_1e5_m_per_s": 6.0, "resistivity_times_mean_free_path_1e-16_ohm_m2": 14.2, "lowest_plasma_frequency_eV": 4.08, "highest_plasma_frequency_eV": 5.5, "resistivity_times_mean_free_path_along_best_axis_1e-16_ohm_m2": 10.2, "resistivity_times_mean_free_path_along_worst_axis_1e-16_ohm_m2": 17.7}, "ground_state": {"method": "r²SCAN", "program": "dft", "energy_above_hull_meV_per_atom": 29, "magnetic_order": "none"}, "notes_on_the_results": {"notes": ["The plasma frequency is 4.08 eV in the ab plane and 5.50 along c, with a root mean square of 4.60. On their own k-mesh, these sums have 0.37 states per eV and atom at the Fermi level.", "The resistivity times λ is 17.7 × 10⁻¹⁶ Ω m² in the ab plane and 10.2 along c, with a harmonic mean of 14.2.", "The remaining notes are on the crystal's structure and ground state.", "Another structure of this formula, one from Alexandria in space group Pnma, lies 17 meV per atom below the crystal."]}, "run_times": {"this_property": ["r²SCAN single point with band energies, 3 runs (6 atoms, 600 k-points): from 10 s (bands at 64 k-points) to 22 s (bands at 320 k-points) on 4 vCPUs (Intel Xeon), summing to 45 s.", "BoltzTraP2, band interpolation and Boltzmann transport, 2 runs (6 atoms, 5 bands): 5 s (64 irreducible k-points) and 5 s (180 irreducible k-points) on 4 vCPUs (AMD EPYC).", "Together these used 3.7 vCPU-minutes."]}}